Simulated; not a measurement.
{"formula": "AgCoS2", "space_group": "R3m", "property": "orbital make-up of the electronic states", "method": {"name": "r²SCAN, with Löwdin's projections of the states", "program": "our DFT code", "known_error": "In our tests on 61 crystals, our DFT code and VASP agreed within 0.05 eV on a centre and 1 point on a share nine times in ten, but another choice of orbitals often changes a share by 10 to 60% of itself, and typically moves a centre by 0.1 eV, or by 0.3 for an early metal's d and 0.7 for a metal's p."}, "notes": ["Our DFT code projects the states on free atoms' orbitals, made orthogonal by Löwdin's method, and our own script averages over energy, so counts and shares are approximate.", "A shell's centre is the mean energy of the middle 80% of its filled states, over all its element's atoms, and its marks are the means around their 10% and 90% points. Its count includes its share of the bonds, so a formally empty shell has one too.", "Energies are from the valence-band top, and states are counted down to −12 eV, or −17 for S 3p. A shell may have gaps between its marks, so its centre is a mean and needn't be a level. Weight in a distant band can pull a mark far out, and the centre too.", "The shares of the highest filled and the lowest empty state are means over any states that are degenerate with them. Those within 0.3 eV can differ, since a flatter band nearby can outweigh that state.", "The rest of the states lies in shells that aren't named, such as most elements' outer s, or in no orbital, as between the atoms. Most metals' empty p shells aren't projected on, so their neighbours' counts and shares take in part of that weight.", "The remaining notes are on the crystal's structure and ground state.", "r²SCAN puts Cu's and Ag's filled d levels too high, so such a compound's gap is typically 0.6 to 1.1 eV too narrow, and can close."], "values": {"filled_shells": {"Ag 4d": {"electrons_per_atom": 9.8, "centre_eV": -3.86, "lower_mark_eV": -5.1, "upper_mark_eV": -2.4}, "Co 3d": {"electrons_per_atom": 7.6, "centre_eV": -1.69, "lower_mark_eV": -4.3, "upper_mark_eV": -0.5}, "S 3p": {"electrons_per_atom": 4.6, "centre_eV": -3.76, "lower_mark_eV": -6.2, "upper_mark_eV": -0.7}}, "shares_within_0.3_eV_of_the_valence_band_top_percent": {"S 3p": 56, "Co 3d": 38, "Ag 4d": 4, "the rest": 2}, "shares_within_0.3_eV_of_the_conduction_band_bottom_percent": {"Co 3d": 54, "S 3p": 21, "Ag 4d": 2, "the rest": 23}, "shares_of_the_highest_filled_state_percent": {"S 3p": 81, "Co 3d": 11, "Ag 4d": 6, "the rest": 2}, "shares_of_the_lowest_empty_state_percent": {"Co 3d": 59, "S 3p": 10, "Ag 4d": 3, "the rest": 29}}, "structure": {"cell": {"a": 3.365, "c": 20.04}, "sites": [["Ag", "3a", 0, 0, 0], ["Co", "3a", 0, 0, 0.156], ["S", "3a", 0, 0, 0.4295], ["S", "3a", 0, 0, 0.8791]], "relaxed_in": "r²SCAN", "starting_structure": "a calculated one from the Alexandria database"}, "ground_state": {"method": "r²SCAN", "program": "our DFT code", "energy_above_hull_meV_per_atom": 45, "magnetic_order": "none"}, "notes_on_the_results": {"notes": ["The remaining notes are on the crystal's structure and ground state.", "The crystal lies 45 meV per atom above another structure of this formula, one from OQMD in space group R-3m."]}, "run_times": {"this_property": ["Our DFT code, r²SCAN single point with density of states (4 atoms, 10×10×10 k-mesh, 19×19×19 k-mesh for the density of states): 38 s on 4 vCPUs (AMD EPYC)."]}}